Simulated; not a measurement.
{"formula": "Ti2CrIn", "space_group": "P4/mmm", "property": "orbital make-up of the electronic states", "method": {"name": "r²SCAN, with Löwdin's projections of the states", "program": "our DFT code", "known_error": "In our tests on 61 crystals, our DFT code and VASP agreed within 0.05 eV on a centre and 1 point on a share nine times in ten, but another choice of orbitals often changes a share by 10 to 60% of itself, and typically moves a centre by 0.1 eV, or by 0.3 for an early metal's d and 0.7 for a metal's p."}, "notes": ["Our DFT code projects the states on free atoms' orbitals, made orthogonal by Löwdin's method, and our own script averages over energy, so counts and shares are approximate.", "A shell's centre is the mean energy of the middle 80% of its filled states, over all its element's atoms, and its marks are the means around their 10% and 90% points. Its count includes its share of the bonds, so a formally empty shell has one too.", "Energies are from the Fermi level, and states are counted down to −17 eV. A shell may have gaps between its marks, so its centre is a mean and needn't be a level. Weight in a distant band can pull a mark far out, and the centre too.", "Densities of states are of both spins, and are converged to about 5%, except beside narrow peaks and in dips. Those at the Fermi level are averaged over about 0.1 eV, so beside a steep edge they take in its tail.", "The rest of the states lies in shells that aren't named, such as most elements' outer s, or in no orbital, as between the atoms. Most metals' empty p shells aren't projected on, so their neighbours' counts and shares take in part of that weight.", "These states are calculated without spin–orbit coupling, which would split In 5p.", "The remaining notes are on the crystal's structure and ground state.", "r²SCAN puts the magnetic metals Cr, Fe and Co too low in energy beside many of their compounds, so one that has been made can seem unstable, most of all where that element is among its competing phases.", "r²SCAN can give a metal moments that are too large, or that the real one lacks, and can choose the wrong order."], "values": {"filled_shells": {"Ti 3d": {"electrons_per_atom": 2.9, "centre_eV": -1.6, "lower_mark_eV": -3.4, "upper_mark_eV": -0.5}, "Cr 3d": {"electrons_per_atom": 5.3, "centre_eV": -1.5, "lower_mark_eV": -2.7, "upper_mark_eV": -0.6}, "In 5s": {"electrons_per_atom": 1.1, "centre_eV": -6.3, "lower_mark_eV": -8.7, "upper_mark_eV": -3.1}, "In 5p": {"electrons_per_atom": 2.5, "centre_eV": -2.94, "lower_mark_eV": -6.6, "upper_mark_eV": -0.8}}, "states_at_the_fermi_level_per_eV_per_atom": 0.34, "mean_states_per_eV_per_atom_in_ranges_from_the_fermi_level": {"−1.5 to 0 eV": 1.1, "−0.3 to 0 eV": 0.38, "0 to 0.3 eV": 0.51, "0 to 1.5 eV": 0.97}, "shares_at_the_fermi_level_percent": {"Ti 3d": 57, "Cr 3d": 31, "In 5p": 8, "the rest": 3}, "states_at_the_fermi_level_per_eV_per_atom_of_its_element": {"Ti 3d": 0.39, "Cr 3d": 0.42, "In 5s": 0.006, "In 5p": 0.11}}, "structure": {"cell": {"a": 3.188, "c": 6.493}, "sites": [["Ti", "2g", 0, 0, 0.2097], ["Cr", "1c", 0.5, 0.5, 0], ["In", "1d", 0.5, 0.5, 0.5]], "relaxed_in": "r²SCAN", "starting_structure": "a calculated one from the Alexandria database"}, "ground_state": {"method": "r²SCAN", "program": "our DFT code", "energy_above_hull_meV_per_atom": 35, "magnetic_order": "antiferromagnetic"}, "notes_on_the_results": {"notes": ["Within 1.5 eV of the Fermi level the density of states, per eV and atom and averaged over about 0.1 eV, is highest (1.87) at the lower end of that range. Within 1.5 eV of the Fermi level it is lowest (0.34) at −0.05 eV."]}, "run_times": {"this_property": ["Our DFT code, r²SCAN single point with density of states (8 atoms, 363 k-points, 2,205-point k-mesh for the density of states, spin-polarised): 21 s on 16 vCPUs (AMD EPYC)."]}}